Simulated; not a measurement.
{"formula": "CoGa2O4", "space_group": "Imma", "property": "relaxed structure and ground state", "method": {"name": "revPBE", "program": "dft", "in_general": "The crystal is relaxed with density functional theory in a plane-wave PAW code, using revPBE, a GGA functional, with spin. DFT starts from a learned potential's guess (PET-MAD or PET-OMat) where that lies near the starting structure, and from the starting structure too where the guess goes far. A few collinear magnetic orders are tried wherever a moment survives, and the relaxation keeps the starting symmetry unless such an order lowers it. All this is at 0 K, for perfectly ordered crystals, without zero-point energy, spin–orbit coupling, a Hubbard U or long-range dispersion forces.", "caveats": ["The ground state's runs didn't search the filling of the open d or f shell, so a state of lower energy, perhaps with a gap, may have been missed.", "The real crystal is a cubic spinel with somewhat over half its Co on octahedral sites, mixed with Ga, and the rest on tetrahedral ones. This is an ordered model with all of it on octahedral sites, in Imma, whose a and b axes lie at 45° to the cube's."]}, "caution": "Some of these results are doubtful; see the notes after them.", "values": {"volume_Å3_per_atom": 10.79, "density_g_per_cm3": 5.77, "formation_energy_eV_per_atom": -1.348, "band_gap_eV": 0.0, "magnetic_order": "antiferromagnetic", "net_spin_moment_μB_per_formula_unit": 0.0, "largest_atomic_spin_moment_μB": 2.47}, "structure": {"cell": {"a": 5.846, "b": 6.049, "c": 8.547}, "sites": [["Co", "4c", 0.25, 0.25, 0.25], ["Ga", "4a", 0, 0, 0], ["Ga", "4e", 0, 0.25, 0.6351], ["O", "8h", 0, 0.0058, 0.2352], ["O", "8i", 0.2358, 0.25, 0.9995]], "relaxed_in": "revPBE", "starting_structure": "a calculated one from the Alexandria database", "before_relaxation": {"space_group": "Imma", "cell": {"a": 5.86, "b": 6.003, "c": 8.452}, "sites": [["Co", "4c", 0.25, 0.25, 0.25], ["Ga", "4a", 0, 0, 0], ["Ga", "4e", 0, 0.25, 0.6348], ["O", "8h", 0, 0.0065, 0.2361], ["O", "8i", 0.2352, 0.25, 0.9984]]}}, "notes_on_the_results": {"notes": ["Relaxed CoGa₂O₄: space group Imma, 14 atoms in the primitive cell, 10.79 Å³ per atom, 5.77 g/cm³", "Neighbours: Co has 6 O (4 at 2.08 and 2 at 2.14 Å) [CoO₆ octahedron, angles 85 to 95°]. Ga1 has 6 O (2 at 2.01 and 4 at 2.05 Å) [GaO₆ octahedron, angles 85 to 95°]. Ga2 has 4 O (2 at 1.90 and 2 at 1.93 Å) [GaO₄ tetrahedron]. O1 has 2 Ga at 1.90 and 2.01 Å and 2 Co at 2.08 Å. O2 has 3 Ga (1 at 1.93 and 2 at 2.05 Å) and 1 Co at 2.14 Å. The shortest Co–Co distance is 2.92 Å, Co–Ga 3.00 Å and Ga–Ga 3.02 Å.", "Formation energy: −1.348 eV per atom, from ferromagnetic hcp Co (space group P6_3/mmc), α-Ga (space group Cmce) and O₂ molecules.", "Magnetism: antiferromagnetic, with no net moment. Spins are parallel out to 2.92 Å, and opposed in half of the Co–Co pairs at 5.24 Å and in none at 5.85 Å. The spins form alternating (011) layers, 4.9 Å apart. The moments within atomic spheres, whose radii are about 0.4 of each atom's shortest bond and so grow with it, are Co ±2.47, O1 ±0.10, O2 ±0.04 μB.", "This is the lowest state found from nine collinear starts. On the structure to which parallel spins first relaxed, rougher runs with fewer k-points give the states these energies in meV per Co, by the share of Co–Co pairs that are opposed: this order (none at 2.91 Å and half at 5.24 Å), −42; all at 2.91 Å and none at 5.24 Å, −28; all at 2.91 Å and half at 5.24 Å, −26; all at 2.91 Å and all at 5.24 Å, −15.8; parallel, 0. With each relaxed and with the full k-points, this state lies 12.8 meV per Co below parallel spins. The list leaves out further states, from −11.2 up.", "Parallel spins gain 33 meV per Co by a distortion that changes the crystal's symmetry, to which an opposed order led, and the comparison allows for that.", "This order strains the crystal by up to 0.3% and shifts atoms by up to 0.02 Å, which is averaged out in the structure above.", "The list is from before parallel spins gained 33 meV per Co, so its differences hold much of that gain, and aren't couplings of the spins.", "Band gap (revPBE): none, as the valence and conduction bands overlap, by at least 0.04 eV. The density of states at the Fermi level, averaged over about 0.1 eV, is 0.03 per eV per atom."]}, "run_times": {"this_calculation": ["The learned potential PET-OMat, first guess at the structure, which DFT may not use (14 atoms): 7 s on 4 vCPUs (AMD EPYC).", "revPBE single point, 7 runs: from 3 s (14 atoms, 5×5×5 k-mesh, light settings) to 72 s (28 atoms, 64 k-points, spin-polarised, light settings) on 4 vCPUs (AMD EPYC), summing to 2.6 min.", "revPBE single point, 13 runs (spin-polarised): from 10 s (28 atoms, 64 k-points, light settings) to 4.5 min (28 atoms, 288 k-points) on 16 vCPUs, summing to 11 min.", "revPBE single point (28 atoms, 288 k-points, spin-polarised): 8.4 min on 32 vCPUs (AMD EPYC).", "revPBE relaxation, 5 runs (spin-polarised): from 37 s (14 atoms, 300 k-points, 7 steps) to 11 min (28 atoms, 288 k-points, 8 steps) on 16 vCPUs (AMD EPYC), summing to 23 min.", "revPBE relaxation (28 atoms, 288 k-points, spin-polarised, 7 steps): 9.2 min on 32 vCPUs (AMD EPYC).", "revPBE single point with band energies, 2 runs (28 atoms, 288 k-points, spin-polarised): 66 s (bands at 13 k-points) and 2.2 min (bands at 232 k-points) on 16 vCPUs (AMD EPYC).", "Together these used 19 vCPU-hours."]}}